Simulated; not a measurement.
{"formula": "AlAmTeO6", "space_group": "P-31c", "property": "band gap", "method": {"name": "HSE06, without phonons or spin–orbit coupling", "program": "our DFT code", "known_error": "We have no test on such magnets, and in our tests on four magnetic dioxides of actinides HSE06 missed the measured gap by 0.3 eV on average."}, "notes": ["The least direct gap is taken within one spin.", "With americium this gap may depend on the code: in our one test, of its diiodide, VASP's was 0.4 eV narrower than our DFT code's.", "HSE06's band edges were sought on its k-mesh, at points where the ground state's bands lie at or near their edges, and where its own levels pointed to a narrower gap. So a place that symmetry doesn't fix is usually taken from those bands, and is only rough.", "Spin–orbit coupling, which is left out, splits a partly filled f shell, and may change this gap markedly.", "Coordinates of k are in the reciprocal axes of the conventional cell.", "The remaining notes are on the crystal's structure and ground state.", "Nearly all the compounds of Am from which the hull is built are copies of like elements' compounds, so a missing competing phase is likelier than usual.", "A partly filled 5f shell has several states in r²SCAN, and a calculation can end in one that is up to 0.1 eV per atom above the lowest, with another gap and another ranking of the magnetic orders. In our tests against measurement, r²SCAN bound trivalent americium too weakly, by about 0.8 eV for each Am atom, and tetravalent by 0.4. So it can make americium divalent where it really isn't.", "The ground state's moments on americium are the spins alone, without the orbital moments that spin–orbit coupling brings. In trivalent americium, the usual kind, the orbital moment cancels the spin, so americium may really have no moment.", "r²SCAN puts the filled 5f levels of americium too high and the empty ones too low, so the real gap may be much wider than r²SCAN's, as it was by 1.5 to 2 eV in our tests of three dioxides.", "r²SCAN can choose the wrong magnetic order, or give one to a crystal that really has none."], "caution": "The crystal's structure or ground state is in some doubt; see the notes after the results.", "structure": {"cell": {"a": 5.05, "c": 10.214}, "sites": [["Al", "2c", "1/3", "2/3", 0.25], ["Am", "2b", 0, 0, 0], ["Te", "2d", "2/3", "1/3", 0.25], ["O", "12i", 0.0022, 0.3728, 0.1458]], "relaxed_in": "r²SCAN", "starting_structure": "a guess, made by putting other elements into another crystal's structure, with its cell estimated from like compounds, by learned potentials and a fit to DFT's volumes"}, "values": {"band_gap_eV": 3.28, "gap_type": "indirect", "valence_top_at": "near k = (0.41, 0.18, 0.26)", "conduction_bottom_at": "near k = (0.18, 0.18, 0.3)", "least_direct_gap_eV": 3.33, "least_direct_gap_at": "near k = (0.41, 0.18, 0.26)", "band_gap_with_spin_orbit_eV": null}, "ground_state": {"method": "r²SCAN", "program": "our DFT code", "energy_above_hull_meV_per_atom": 0, "band_gap_eV": 0.64, "band_gap_with_spin_orbit_eV": 0.47, "magnetic_order": "ferromagnetic", "kind_of_order_is_decided_in_this_method": false}, "notes_on_the_results": {"notes": ["Both edges belong to the majority spin.", "HSE06 with spin–orbit coupling isn't set up here for magnets. The change that the coupling makes in r²SCAN would leave a gap of 3.10 eV, but what it does to this partly filled shell there needn't hold in HSE06.", "The remaining notes are on the crystal's structure and ground state.", "The magnetic order is undecided, since the lowest states are too close to rank with confidence.", "A distortion to a lower symmetry strains the crystal by up to 0.8% and shifts atoms by up to 0.02 Å, which is averaged out in the structure that is given."]}, "run_times": {"this_property": ["Our DFT code, HSE06 single point with band energies, 2 runs (18 atoms, 30 k-points, bands at 12 k-points, spin-polarised): 6.5 to 13 min each on 16 vCPUs (Intel Xeon).", "Our DFT code, PBEsol+U single point, 2 runs (18 atoms, 12 k-points, spin-polarised): 20 to 21 s each on 4 vCPUs (Intel Xeon).", "Our DFT code, PBEsol+U search for the lowest filling of the orbitals (18 atoms, 12 k-points, spin-polarised, light settings): 92 s on 4 vCPUs (Intel Xeon).", "Together these used 5.5 vCPU-hours."]}}